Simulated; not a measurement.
{"formula": "ZrTiW4", "space_group": "F-43m", "property": "orbital make-up of the electronic states", "method": {"name": "r²SCAN, with Löwdin's projections of the states", "program": "our DFT code", "known_error": "In our tests on 61 crystals, our DFT code and VASP agreed within 0.05 eV on a centre and 1 point on a share nine times in ten, but another choice of orbitals often changes a share by 10 to 60% of itself, and typically moves a centre by 0.1 eV, or by 0.3 for an early metal's d and 0.7 for a metal's p."}, "notes": ["Our DFT code projects the states on free atoms' orbitals, made orthogonal by Löwdin's method, and our own script averages over energy, so counts and shares are approximate.", "A shell's centre is the mean energy of the middle 80% of its filled states, over all its element's atoms, and its marks are the means around their 10% and 90% points. Its count includes its share of the bonds, so a formally empty shell has one too.", "Energies are from the Fermi level, and states are counted down to −17 eV. A shell may have gaps between its marks, so its centre is a mean and needn't be a level. Weight in a distant band can pull a mark far out, and the centre too.", "Densities of states are of both spins, and are converged to about 5%, except beside narrow peaks and in dips. Those at the Fermi level are averaged over about 0.1 eV, so beside a steep edge they take in its tail.", "The rest of the states lies in shells that aren't named, such as most elements' outer s, or in no orbital, as between the atoms. Most metals' empty p shells aren't projected on, so their neighbours' counts and shares take in part of that weight.", "These states are calculated without spin–orbit coupling, which would split W 5d."], "values": {"filled_shells": {"Zr 4d": {"electrons_per_atom": 3.0, "centre_eV": -1.77, "lower_mark_eV": -4.2, "upper_mark_eV": -0.6}, "Ti 3d": {"electrons_per_atom": 2.7, "centre_eV": -1.32, "lower_mark_eV": -3.5, "upper_mark_eV": -0.4}, "W 5d": {"electrons_per_atom": 5.0, "centre_eV": -2.42, "lower_mark_eV": -4.4, "upper_mark_eV": -0.9}}, "states_at_the_fermi_level_per_eV_per_atom": 0.38, "mean_states_per_eV_per_atom_in_ranges_from_the_fermi_level": {"−1.5 to 0 eV": 1.15, "−0.3 to 0 eV": 0.46, "0 to 0.3 eV": 0.38, "0 to 1.5 eV": 0.85}, "shares_at_the_fermi_level_percent": {"W 5d": 58, "Ti 3d": 18, "Zr 4d": 11, "the rest": 13}, "states_at_the_fermi_level_per_eV_per_atom_of_its_element": {"Zr 4d": 0.26, "Ti 3d": 0.4, "W 5d": 0.33}}, "structure": {"cell": {"a": 7.54}, "sites": [["Zr", "4a", 0, 0, 0], ["Ti", "4c", 0.25, 0.25, 0.25], ["W", "16e", 0.6249, 0.6249, 0.6249]], "relaxed_in": "r²SCAN", "starting_structure": "a calculated one from the Materials Project"}, "ground_state": {"method": "r²SCAN", "program": "our DFT code", "energy_above_hull_meV_per_atom": 65, "magnetic_order": "none"}, "notes_on_the_results": {"notes": ["Within 1.5 eV of the Fermi level the density of states, per eV and atom and averaged over about 0.1 eV, is highest (2.00) at +1.10 eV. Within 1.5 eV of the Fermi level it is lowest (0.37) at +0.10 eV."]}, "run_times": {"this_property": ["Our DFT code, r²SCAN single point with density of states (6 atoms, 8×8×8 k-mesh, 15×15×15 k-mesh for the density of states): 19 s on 4 vCPUs (AMD EPYC)."]}}